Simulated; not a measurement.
{"formula": "ThV2Si2C", "space_group": "P4/mmm", "property": "Bader charges", "method": {"name": "r²SCAN, with Bader's analysis of the density", "program": "our DFT code", "known_error": "In our tests on over 100 crystals, our DFT code's and VASP's mean charges of an element differed by 0.01 e in the median, and by about 0.3 e at most, in perchlorates, where our DFT code's match a calculation with all the electrons."}, "notes": ["A Bader charge is not an oxidation state: in a salt it's usually smaller, and in an alloy it also counts how the atoms share the space.", "Our own script averages the atoms' charges, and gives any maximum of the density on a bond between two like atoms of a non-metal or metalloid to those atoms.", "Electrons between the atoms, as in an electride, count as an atom's unless the density has a maximum there.", "The values leave out spin–orbit coupling.", "The remaining notes are on the crystal's structure and ground state.", "r²SCAN can give a metal moments that are too large, or that the real one lacks, and can choose the wrong order."], "caution": "The crystal's structure or ground state is in some doubt; see the notes after the results.", "values": {"mean_charges_e": {"Th": 1.82, "V": 1.08, "Si": -1.13, "C": -1.72}, "mean_basin_volumes_Å3": {"Th": 20.6, "V": 10.0, "Si": 19.2, "C": 11.9}}, "structure": {"cell": {"a": 4.088, "c": 5.436}, "sites": [["Th", "1a", 0, 0, 0], ["V", "2e", 0, 0.5, 0.5], ["Si", "2h", 0.5, 0.5, 0.2213], ["C", "1b", 0, 0, 0.5]], "relaxed_in": "r²SCAN", "starting_structure": "a calculated one from the Alexandria database"}, "ground_state": {"method": "r²SCAN", "program": "our DFT code", "energy_above_hull_meV_per_atom": 0, "magnetic_order": "antiferromagnetic", "kind_of_order_is_decided_in_this_method": false}, "notes_on_the_results": {"notes": ["The remaining notes are on the crystal's structure and ground state.", "The magnetic order is undecided, since the lowest states are too close to rank with confidence."]}, "run_times": {"this_property": ["Our DFT code, r²SCAN single point with Bader charges (12 atoms, 576 k-points, spin-polarised): 28 s on 16 vCPUs (Intel Xeon)."]}}